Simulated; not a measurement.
{"formula": "LaRuIrGe2", "space_group": "I-4m2", "property": "optical response and colour of a metal", "method": {"name": "r²SCAN", "program": "dft", "known_error": "In our tests on 21 metals, its reflectance near 633 nm missed the measured one by 4 percentage points in the median, but by 19 to 28 in copper, TiN and AuAl₂, and in an earlier test by 38 in VN."}, "notes": ["The spectrum is that of independent particles, without local fields or spin–orbit coupling. The free electrons' damping isn't calculated, but taken as 0.1 eV. The transitions between bands are smeared by 0.1 eV, and their lifetimes, which would smooth peaks and dips, are left out.", "A reflectance is a flat surface's at normal incidence, and the colour is that of its mirror reflection in daylight. They and ε are means over polarisations. The film is free-standing and has that mean ε, and the sunlight is AM1.5G. The sphere is far smaller than the wavelength, and a value for a range is a mean over photon energy. The dip is the lowest clear local minimum from 390 to 750 nm, and its place is only rough.", "r²SCAN misplaces the f levels of La, so the transitions from or to them are unreliable.", "The lowest plasmon is taken as the first energy at which ε₁ rises through zero with an ε₂ under 2, or under 5 if that zero is sharp. The strongest peak of energy loss can lie far higher. Over 8 eV ε₁ often grazes zero, so the plasmon can be many eV wide, and another zero could have counted. Its energy hasn't been tested against measurement."], "values": {"unscreened_plasma_energy_of_free_electrons_eV": 4.12, "least_unscreened_plasma_energy_over_polarisations_eV": 3.18, "polarisation_of_plasmon_and_onset": "along c", "lowest_plasmon_eV": 14.76, "interband_onset_eV": null, "reflectance_percent": {"450 nm": 43, "550 nm": 45, "633 nm": 45, "650 nm": 45}, "permittivity_at_633_nm": {"ε1": 7.2, "ε2": 16}, "dip_in_reflectance": {"wavelength_nm": 390, "reflectance_percent": 38}, "interband_ε2": {"0.5 eV": 19, "0.75 eV": 21, "1 eV": 20, "1.25 eV": 13, "1.5 eV": 13, "2 eV": 15, "3 eV": 11, "5 eV": 10}, "colour_CIELAB": {"L*": 72, "a*": 0, "b*": 2, "C*": 2}, "sunlight_absorbed_by_an_opaque_piece_percent": 51, "daylight_through_a_10_nm_film_percent": 28, "width_of_hyperbolic_range_eV": 0.0, "absorption_of_a_small_sphere_in_water_um2_per_um3": {"400 to 700 nm": 14, "700 to 1350 nm": 7.4}, "mean_interband_ε2_from_800_to_2500_nm": 17}, "structure": {"cell": {"a": 4.257, "c": 10.348}, "sites": [["La", "2a", 0, 0, 0], ["Ru", "2c", 0, 0.5, 0.25], ["Ir", "2d", 0, 0.5, 0.75], ["Ge", "4e", 0, 0, 0.3682]], "relaxed_in": "r²SCAN", "starting_structure": "a calculated one from the Materials Project"}, "ground_state": {"method": "r²SCAN", "program": "dft", "energy_above_hull_meV_per_atom": 0, "magnetic_order": "none"}, "notes_on_the_results": {"notes": ["The free electrons' plasma energy is 4.12 eV (3.2 across c and 5.5 along c). The plasmon is given for light polarised along c, where the crystal conducts best. That polarisation's ε₁ first rises through zero at 1.60 eV, but with an ε₂ of 7.8 that is too damped to count as a plasmon. The lowest zero that is sharp, or has little loss, is the plasmon at 14.76 eV.", "Up to 8 eV, the mean ε₂ of the transitions between bands has local peaks of 22 at 0.8 eV, 17 at 2.2 eV and 13 at 4.4 eV. For light polarised along c, the ε₂ of the transitions between bands is already over 1 at 0.3 eV, the lowest energy that is looked at, so no onset is given. A clear window, in which it stays under 1 just above the plasmon, is looked for only where the plasmon lies under 5 eV.", "At 633 nm, depending on the polarisation, it reflects 47% across c and 40% along c, a contrast of 7 points.", "Between 0.5 and 5 eV, a small sphere of it in water absorbs with its most prominent peak at 3.84 eV, where its cross-section for each volume is 34 μm² per μm³ and ε is 0.55 + 8.1i for the polarisation that absorbs most. By 5 eV that cross-section has risen further, to 42. The sphere's plasmon needs ε₁ near −3.5 and a small ε₂.", "From 0.53 eV to 1.59 eV, ε₁ is negative for one polarisation and positive for another, and that is the widest of several such stretches. But to count as hyperbolic it has to be larger in size than ε₂ in both, and no such range is 0.05 eV wide. Within that stretch it comes nearest at 0.68 eV, where ε is 14 + 23i across c and −60 + 29i along c."]}, "run_times": {"this_property": ["r²SCAN single point with independent-particle optics (5 atoms, 600 k-points, 50 empty bands, k·p interpolation between the k-points): 5.9 min on 4 vCPUs (AMD EPYC)."]}}